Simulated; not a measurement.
{"formula": "Rb3Cr(O2)4", "space_group": "I-42m", "property": "magnetic ground state among collinear orders", "method": {"name": "r²SCAN", "program": "dft", "known_error": "On insulators without a U in our tests, it told rightly whether a magnet has a net moment or is an antiferromagnet in 124 of 135, missed measured ordered moments by 0.4 μB on average, and gave an order to 9 of 22 that really have none. Its competing phases and elements may have used any of our builds. Put on one zero, their energies agreed within 0.13 meV per atom in nine of ten, but about one magnetic run in fifty ended in another state."}, "notes": ["The moments are spins alone, and a site's is that within a sphere whose radius is about 0.4 of its atom's shortest bond.", "A label such as O1 counts that element's sites, in the structure's order."], "caution": "Some of these results are doubtful; see the notes after them.", "values": {"magnetic_order": "ferromagnetic", "kind_of_order_is_decided_in_this_method": false, "net_moment_μB_per_formula_unit": 1.0, "magnetisation_T": 0.061, "site_moments_μB": {"Cr": 1.05, "O1": -0.03}, "list_of_orders": [{"order": "spins opposed in half of the Cr–Cr pairs at 6.29 Å and all at 6.98 Å", "energy_meV_per_magnetic_atom": -0.1}, {"order": "spins opposed in half of the Cr–Cr pairs at 6.29 Å and half at 6.98 Å", "energy_meV_per_magnetic_atom": -0.1}, {"order": "spins opposed in all of the Cr–Cr pairs at 6.29 Å and none at 6.98 Å", "energy_meV_per_magnetic_atom": -0.1}, {"order": "parallel spins", "energy_meV_per_magnetic_atom": 0}]}, "structure": {"cell": {"a": 6.979, "c": 7.793}, "sites": [["Rb", "2a", 0, 0, 0], ["Rb", "4d", 0, 0.5, 0.25], ["Cr", "2b", 0, 0, 0.5], ["O", "8i", 0.1288, 0.1288, 0.3245], ["O", "8i", 0.1976, 0.1976, 0.4862]], "relaxed_in": "r²SCAN", "starting_structure": "a calculated one from the Materials Cloud three-dimensional crystals database, as copied in the data set Massive Atomic Diversity"}, "ground_state": {"method": "r²SCAN", "program": "dft", "energy_above_hull_meV_per_atom": 231}, "notes_on_the_results": {"notes": ["By their coarse meshes of k-points, the list's energies can be several meV off.", "The lowest orders that were compared lie within 1 meV per magnetic atom of each other, so in this method the crystal would order only below about 10 K, if at all, unless other pairs of spins couple more strongly.", "The magnetic order is undecided, since the lowest states are too close to rank with confidence. One of them has opposed spins and no net moment, and the values are for another.", "No state is clearly lower than this one, of those found from five collinear starts. The list's distances and energies, per Cr, are from rougher runs with fewer k-points, on the structure relaxed from parallel spins. With the full k-points, and relaxed only where that promised a gain, the best other state lies 0.1 meV per Cr lower. That is so slight that parallel spins are shown by convention. The gap depends on the order: in r²SCAN and on the same k-points, another state, with opposed spins and no net moment, has a gap that is 0.06 eV wider. The list leaves out the state without moments, which lies at +787.", "Without a U, the gap in r²SCAN of a compound with moments on an open d shell can be several times too narrow."]}}